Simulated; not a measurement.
{"formula": "HgCd2Te3", "space_group": "Cmc2_1", "property": "lattice thermal conductivity", "of": {"temperature_K": 300}, "method": {"name": "the phonons' Boltzmann equation with three-phonon, four-phonon and isotope scattering, and wave-like tunnelling between branches, on forces from r²SCAN+rVV10", "program": "The DFT code, phono3py 4.13 and FourPhonon 1.3, with our own scripts for the force constants", "known_error": "In our test of r²SCAN near 300 K on 7 crystals with such strongly damped phonons, it was typically a factor of 1.4 from the measured value, and mostly too low."}, "notes": ["Hg and Cd are ordered here on sites with like surroundings, over which a real sample may mix them at random. The conductivity is the ordered model's. Scattering by disorder is left out, so the disordered alloy's may be several times lower, above all where it mixes unlike masses.", "The conductivity is a mean over directions, for the perfect lattice as it is at 0 K, whether or not that survives to this temperature.", "The force constants were fitted to the forces in 118 randomly displaced supercells, with Born charges found by perturbation theory with r²SCAN.", "The strongest bonds set the cubic forces' share, which says little of a loosely held atom.", "The carriers' medians are weighted by the heat that each mode carries, and that of the free path needn't be the product of the other two. These medians follow whichever modes still carry the heat, so more scattering can raise them.", "Branches are counted from the lowest at each wavevector.", "The phonons' mesh has 810 wavevectors, and a listed mode's share of the heat is that of all its equivalent wavevectors together. The modes nearest Γ also stand for the longer waves that the mesh misses, so their shares, and those of the lowest frequencies, depend on the mesh. The four-phonon rates are sampled at random, so the lifetime and share of a mode that is scattered mostly that way can be far off.", "Tunnelling between branches is in the conductivity, and is left out of the shares of the heat and of the medians.", "An element's sites are numbered in the order in which the structure lists them.", "Wavevectors q are in the reciprocal axes of the conventional cell.", "The values leave out spin–orbit coupling.", "The remaining notes are on the crystal's structure and ground state.", "The ground state's two gaps alone don't show whether spin–orbit coupling has inverted the bands.", "Without spin–orbit coupling, a narrow gap in r²SCAN+rVV10 of a compound of Sb, Te, Hg or Tl can be too wide as well as too narrow.", "With spin–orbit coupling a gap in r²SCAN+rVV10 is usually too narrow, unless the bands are inverted, so it needn't be nearer the real one than the gap without."], "caution": "Some of these results are doubtful; see the notes after them.", "values": {"conductivity_W_per_m_K": 0.82, "conductivity_by_axis_W_per_m_K": {"a": 0.77, "b": 0.76, "c": 0.93}, "isotopically_pure_conductivity_W_per_m_K": 0.82, "conductivity_in_100_nm_grains_W_per_m_K": 0.59, "conductivity_by_axis_within_one_100_nm_grain_W_per_m_K": {"a": 0.55, "b": 0.56, "c": 0.65}, "frequency_below_which_heat_is_carried_in_100_nm_grains_cm-1": {"50%": 34, "90%": 80}, "percent_of_heat_by_the_lowest_three_branches_in_100_nm_grains": 38, "lattice_thermal_diffusivity_mm2_per_s": 0.7, "isochoric_heat_capacity_MJ_per_m3_K": 1.17, "heat_carriers": {"median_free_path_nm": 20, "median_speed_km_per_s": 1.3, "median_lifetime_ps": 18, "percent_of_heat_capacity_that_carries_half_the_heat": 0.69}, "frequency_below_which_heat_is_carried_cm-1": {"50%": 17, "90%": 73}, "percent_of_heat_by_frequency_cm-1": {"0 to 10": 24, "10 to 20": 31, "20 to 30": 7, "30 to 40": 10, "40 to 50": 5, "50 to 60": 6, "60 to 70": 6, "70 to 80": 5, "80 to 90": 4, "over 90": 3}, "percent_of_heat_by_branch": {"1": 25, "2": 28, "3": 4, "4": 1, "5": 2, "6": 1, "7 to 36": 39}, "modes_that_carry_the_most_heat": [{"branch": 2, "at": "q = (1/5, 1/9, 1/9)", "equivalent_wavevectors": 8, "frequency_cm-1": 12, "speed_km_per_s": 1.5, "lifetime_ps": 73, "percent_of_heat": 3.2}, {"branch": 2, "at": "q = (0, 1/9, 0)", "equivalent_wavevectors": 2, "frequency_cm-1": 6, "speed_km_per_s": 1.4, "lifetime_ps": 260, "percent_of_heat": 3.0}, {"branch": 2, "at": "q = (0, 0, 1/9)", "equivalent_wavevectors": 2, "frequency_cm-1": 6, "speed_km_per_s": 1.2, "lifetime_ps": 280, "percent_of_heat": 2.7}, {"branch": 1, "at": "q = (0, 0, 1/9)", "equivalent_wavevectors": 2, "frequency_cm-1": 6, "speed_km_per_s": 1.2, "lifetime_ps": 280, "percent_of_heat": 2.7}, {"branch": 1, "at": "q = (1/5, 0, 0)", "equivalent_wavevectors": 2, "frequency_cm-1": 7, "speed_km_per_s": 1.4, "lifetime_ps": 230, "percent_of_heat": 2.7}, {"branch": 2, "at": "q = (1/5, 0, 0)", "equivalent_wavevectors": 2, "frequency_cm-1": 7, "speed_km_per_s": 1.4, "lifetime_ps": 220, "percent_of_heat": 2.6}, {"branch": 1, "at": "q = (1/5, 0, 1/9)", "equivalent_wavevectors": 4, "frequency_cm-1": 9, "speed_km_per_s": 1.3, "lifetime_ps": 140, "percent_of_heat": 2.5}, {"branch": 2, "at": "q = (1/5, 0, 1/9)", "equivalent_wavevectors": 4, "frequency_cm-1": 11, "speed_km_per_s": 1.6, "lifetime_ps": 90, "percent_of_heat": 2.5}], "heat_capacity_weighted_anharmonic_linewidth_percent_of_frequency": 5.5, "cubic_forces_at_classical_thermal_displacements_percent_of_harmonic": 26, "four_phonon_percent_of_heat_carrying_phonons_scattering": 33, "tunnelling_percent_of_conductivity": 14}, "structure": {"cell": {"a": 13.802, "b": 7.971, "c": 7.563}, "sites": [["Hg", "4a", 0, 0.1668, 0], ["Cd", "8b", 0.1669, 0.3333, 0.4988], ["Te", "4a", 0, 0.167, 0.374], ["Te", "8b", 0.1669, 0.3338, 0.8723]], "relaxed_in": "r²SCAN+rVV10", "starting_structure": "a calculated one from the Open Quantum Materials Database"}, "ground_state": {"method": "r²SCAN+rVV10", "program": "dft", "energy_above_hull_meV_per_atom": 8, "magnetic_order": "none"}, "notes_on_the_results": {"notes": ["The conductivity would be 79% higher without four-phonon scattering, and 1% lower in the relaxation-time approximation. The rise without four-phonon scattering is more than those collisions' share suggests, partly since it rests on modes with little other scattering, which are sampled coarsely.", "Our own correction for the longest sound waves, which phono3py's mesh samples poorly, gives 12% of the conductivity.", "The grains' walls are taken to scatter every phonon. The conductivity in grains includes 0.11 W/(m K) of tunnelling, which was calculated again with the walls' scattering added to the modes' widths. The values by axis within one grain include tunnelling.", "Tunnelling isn't calculated again for the mean values without four-phonon scattering and with one isotope of each element, but is held at 0.11 W/(m K).", "By the fitted force constants, the lowest optical mode at Γ is 19 cm⁻¹, moving the atoms mostly along b, with 52% of its kinetic energy on Hg, 32% on Te (17% on Te1 and 15% on Te2) and 16% on Cd; and the lowest mode of the waves that double the cell, at q = (0, 0, 1/2), is 18 cm⁻¹, with 59% of its kinetic energy on Hg, 31% on Te (16% on Te2 and 15% on Te1) and 10% on Cd. Under 40 cm⁻¹ the fit can be off by tens of cm⁻¹, and can hide a weak instability. A mode can be low because its atoms are heavy, so these shares needn't show which atom is held most loosely.", "At 300 K its phonons are strongly damped. Heat then also shifts their frequencies, which is left out, and can change the value by a third or more.", "A separate calculation of its harmonic spectrum, by frozen waves, found no imaginary mode at its own wavevectors."]}, "run_times": {"this_property": ["Drawing of randomly displaced supercells: 1 s on 4 vCPUs (AMD EPYC).", "r²SCAN+rVV10 single point, 122 runs: from 8 s (36 atoms, 4 k-points) to 63 s (60 atoms, 12 k-points) on 16 vCPUs (AMD EPYC), summing to 38 min.", "r²SCAN DFPT permittivity and Born charges with their ground state (12 atoms, 90 k-points, further k-points of its own for the field's response): 2.2 min on 16 vCPUs (AMD EPYC).", "phono3py and FourPhonon, phonon Boltzmann transport with three-phonon scattering and randomly sampled four-phonon processes, after a fit of force constants to given forces (12 atoms, 810 three-phonon q-points): 4.0 min on 16 vCPUs (AMD EPYC).", "Together these used 12 vCPU-hours."]}}